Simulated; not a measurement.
{"property": "XPS core-level shifts at a defect", "host": "4H-SiC", "formula": "SiC", "space_group": "P6_3mc", "defect": "B on a site of C next to Cl on a site of C", "symbol": "B_C–Cl_C(-2)", "charge": -2, "series": ["Core-level shifts of Cl in 4H-SiC", "Core-level shifts of B in 4H-SiC"], "method": "Every value is calculated by DFT, and not measured, in the plane-wave PAW program VASP 6.6.1. The cell has 160 sites, on a lattice from r²SCAN in our DFT code, with one mean-value k-point, a cutoff of 410 eV and the PAW files B_GW, C, Cl_GW and Si_GW. The start is the lowest state of this charge in an earlier search of many sites, shapes and spins, in r²SCAN and HSE06. Its relaxation is in the meta-GGA r²SCAN, as a closed shell. That state's bonds, charges and core levels are used to choose at most three atoms, within 5.5 Å of the defect. On that structure, r²SCAN, the screened hybrid HSE06 and the GGA PBEsol give each one's binding energy as the difference of two total energies (ΔSCF), without and with a whole core hole. Its electron leaves the cell, the valence electrons relax, and the atoms and the other core electrons are held. The hole has no spin, and there is no spin–orbit coupling. Such an energy holds a constant of the PAW file, so only its shift is given, from a reference in the same supercell. Our own code aligns each cell with the perfect one by its far atoms' core levels, and takes out the potential of a charged defect's images, as Kumagai and Oba's point charges (Phys. Rev. B 89, 195205) in the crystal's calculated static permittivity. Bader charges are from critic2, with the smooth valence density summed in the whole density's basins, so they can differ from all-electron ones. The warm-ups start from neutral atoms' density, which in a charged cell draws a harmless warning from VASP's mixer (BRMIX).", "definitions": "A positive shift is to a higher binding energy. It's that between two peaks of one sample, with one Fermi level, in the limit of few defects. A defect that moves the Fermi level also moves all the peaks together, which isn't counted. A charged defect's own potential is counted, with no screening by free carriers or by a nearby defect of the other sign. The initial-state part is from the Kohn–Sham core level in the ground state, and the screening part is the rest, which is negative where the electrons screen the hole better than at the reference. The final state is the one that an SCF with a closed shell reached, and there are no satellites, widths or intensities. Few atoms lie beside a dilute defect, so a shift doesn't show that its peak could be seen. A small v is a vacancy.", "lab_check": "This method missed its lab check, whose mark was a mean miss of 25%. On 36 shifts of a host's atom with one or two known bonds changed, r²SCAN's mean miss was 0.63 eV, or 56% of the measured shifts' mean size (59% in HSE06 and 52% in PBEsol). Of the 34 that were measured at 0.3 eV or more, it gave 33 the right sign and 1 almost no shift, but it gave the smaller shift of Si–H in silicon the wrong sign. All are lines of O, C, Si, Ge or As, so no metal's line was checked, and none was measured at a lone defect in a bulk crystal. They are of the same bond at a surface, at an interface or in a film, where its strain, screening and charge differ. Our shift was too large in 13 of the 14 where our defect was charged (mostly O–H), and too small in 15 of the 22 where it was neutral. On 6 shifts between two forms of a guest, mostly in heavily doped or implanted samples, r²SCAN's mean miss was 2.55 eV (89%), with every sign right. Most of that miss is from two shifts in SiO₂ between forms of opposite charge, which it made about 2.5 times too large.", "known_error": "In our tests in r²SCAN, a cell about twice as large moved 35 shifts at 16 charged defects by a mean 0.02 eV (1.5% of their mean size) and at most 0.08, and 12 shifts at 6 neutral ones by a mean 0.04 eV (6%) and at most 0.15, at a deep defect in silicon. A cutoff of 600 eV with harder PAW files for the light elements moved 20 shifts by a mean 0.01 eV (0.7%). Like atoms' core levels in the perfect cells differ by up to 0.04 eV, and mostly by under 0.01, so a shift of under 0.1 eV means little. Searching 61 defects again, with three times the random moves, found a lower state at 7 of their 183 stable charges (4%).", "notes": ["In our test on one pair of gas molecules, the frozen core of this PAW file for B made the B 1s shift 7% larger than all-electron ΔSCF's in PySCF.", "In our tests on a few gas molecules, the frozen core of this PAW file for Si made Si 2p shifts about 10% larger than all-electron ΔSCF's in PySCF with bonds to F or Cl, and about 20% with bonds to O."], "lines": [{"line": "Cl 2p", "atom": "Cl1", "which": "the defect's own Cl", "neighbours_in_r²SCAN": "4 Si at 2.17 to 2.62 Å", "Bader_charge_in_r²SCAN_e": -0.89, "against": "the line of Cl_C(+3) in the same crystal", "shift_eV": {"r²SCAN": -2.99, "HSE06": -3.03, "PBEsol": -2.89}, "agreement_between_methods": "The three methods agree on the sign. They span 0.14 eV, or 5% of their mean size.", "parts_in_r²SCAN_eV": {"initial_state": -3.06, "screening": 0.07}, "alignment_and_images_included_in_r²SCAN_eV": -1.57, "reference_sites_in_r²SCAN": [{"neighbours": "4 Si at 2.28 to 2.38 Å", "Bader_charge_e": -0.92}]}, {"line": "B 1s", "atom": "B2", "which": "the defect's own B", "neighbours_in_r²SCAN": "4 Si at 1.86 to 1.92 Å", "Bader_charge_in_r²SCAN_e": -2.63, "against": "the line of B_Si(-1) in the same crystal", "shift_eV": {"r²SCAN": -3.81, "HSE06": -3.84, "PBEsol": -3.55}, "agreement_between_methods": "The three methods agree on the sign. They span 0.29 eV, or 8% of their mean size.", "parts_in_r²SCAN_eV": {"initial_state": -3.58, "screening": -0.23}, "alignment_and_images_included_in_r²SCAN_eV": -0.09, "reference_sites_in_r²SCAN": [{"neighbours": "4 C at 1.77 to 1.78 Å", "Bader_charge_e": 1.7}]}, {"line": "Si 2p", "atom": "Si3", "which": "the Si whose bonds the defect changes most, or one of several such, which is on or near a site of its own, 1.9 Å from the nearest part of the defect", "neighbours_in_r²SCAN": "2 C at 1.84 Å, 1 B at 1.86 Å and 1 Cl at 2.23 Å", "Bader_charge_in_r²SCAN_e": 2.5, "against": "the line of Si on the same kind of site in the perfect crystal", "no_value": {"r²SCAN": "With the core hole, the far atoms feel about half of the usual charge or less, by a rough test of ours. So unless a filled defect level is only polarised, the valence band may have given the defect much of an electron, leaving a hole spread over the cell, whose energy this cell can't give."}}], "structure_in_r²SCAN": {"shape": "One Cl lies on a 4-fold site of C, with 4 Si at 2.17 to 2.62 Å. One B lies on a 4-fold site of C, with 4 Si at 1.86 to 1.92 Å. Those two atoms are 3.15 Å apart. Of the host's other atoms, these have drawn together: Si–Si from 3.08 to 2.49 Å, Si–Si from 3.08 to 2.48 Å, Si–Si from 3.08 to 2.49 Å, Si–Si from 3.08 to 2.49 Å and Si–Si from 3.08 to 2.48 Å, and 1 more pairs. The site of C that holds Cl is of kind 1 of 2, which has 4 Si at 1.88 to 1.90 Å in the perfect crystal. The site of C that holds B is of kind 2 of 2, which has 4 Si at 1.89 Å in the perfect crystal.", "largest_force_eV_per_Å": 0.02, "triplet_above_the_closed_shell_at_this_structure_and_k_point_eV": 0.97, "nearest_and_most_shifted_atoms": {"columns": "atom, x, y and z (Å from the defect's middle), Bader charge (e), and initial-state shift (eV; B 1s, C 1s, Cl 2p and Si 2p) from its own site in the perfect crystal, or for one of the defect's own atoms from its reference", "rows": ["Cl1 0.789 0.449 -1.290 -0.89 -3.06", "B2 -0.789 -0.449 1.290 -2.63 -3.58", "Si3 -1.039 -0.597 -0.545 +2.50 -0.42", "Si4 0.774 -1.362 1.903 +2.56 -1.06", "Si5 -0.793 1.366 1.903 +2.58 -1.22", "Si6 -2.366 -1.356 1.907 +2.56 -1.04", "Si7 2.533 -0.588 -0.520 +2.72 +0.34", "Si8 0.752 0.444 -3.891 +1.88 -1.23", "Si9 0.756 2.901 -0.373 +1.93 -1.21", "C10 3.859 0.446 -1.249 -2.74 -0.16", "C11 0.771 -1.340 3.802 -2.74 -0.60", "Si12 -0.790 -0.437 4.378 +2.73 -0.54", "C13 -2.349 -1.342 3.804 -2.74 -0.60", "C14 2.353 -0.480 -3.792 -2.80 -0.55", "C15 2.303 -2.250 -1.250 -2.75 -0.18", "C16 -0.793 1.359 3.803 -2.74 -0.70", "C17 0.773 2.227 1.341 -2.81 -0.73", "C18 0.755 4.023 3.777 -2.74 -0.71"]}, "references": {"B_Si(-1)": "One B lies on a 4-fold site of Si, with 4 C at 1.77 to 1.78 Å. The site of Si that holds B is of kind 2 of 2, which has 4 C at 1.89 to 1.90 Å in the perfect crystal.", "Cl_C(+3)": "One Cl lies on a 4-fold site of C, with 4 Si at 2.28 to 2.38 Å. The site of C that holds Cl is of kind 2 of 2, which has 4 Si at 1.89 Å in the perfect crystal."}, "primitive_cell_Å": ["3.0779 0.0000 0.0000", "-1.5390 2.6655 0.0000", "0.0000 0.0000 10.0772"], "supercell_matrix": [[0, 4, 0], [2, -1, -1], [-5, -2, 0]], "nearest_image_Å": 12.3}, "run_times": ["r²SCAN relaxation in VASP, with core levels and a triplet's single point, 3 runs (160 atoms): 277 to 345 s each on 16 vCPUs (AMD EPYC, Intel Xeon).", "r²SCAN relaxation of the perfect cell in VASP, with core levels and Bader charges (160 atoms): 369 s on 16 vCPUs (AMD EPYC).", "r²SCAN single point in VASP, and its Bader charges in critic2, 4 runs (160 atoms): 228 to 294 s each on 16 vCPUs (AMD EPYC).", "r²SCAN single points without a core hole and with each, in VASP, from a semilocal warm-up, 5 runs (160 atoms): 346 to 752 s each on 16 vCPUs (AMD EPYC, Intel Xeon).", "HSE06 single point without a core hole, in VASP, from a semilocal warm-up, 4 runs (160 atoms): 400 to 722 s each on 16 vCPUs (AMD EPYC).", "HSE06 single point with a core hole, in VASP, from a semilocal warm-up, 6 runs (160 atoms): 344 to 755 s each on 16 vCPUs (AMD EPYC, Intel Xeon).", "PBEsol single points without a core hole and with each, in VASP, from a semilocal warm-up, 4 runs (160 atoms): 153 to 249 s each on 16 vCPUs (AMD EPYC).", "PBEsol single point without a core hole, in VASP, from a semilocal warm-up (160 atoms): 72 s on 16 vCPUs (AMD EPYC)."]}